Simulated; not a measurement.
{"conductor": "MoP (WC type)", "space_group": "P-6m2 (187)", "shape": "a free-standing (0001) film with both faces ending in Mo", "atoms_in_the_bare_cut's_repeat": "Mo3P2", "nominal_thickness_nm_at_r²SCAN's_lattice": 0.8, "series": ["The (0001) films of MoP (WC type) with both faces ending in Mo", "Conductors' bare films of about 0.7 nm in thickness"], "about": "The ballistic conductance counts the channels that are open along the current, with the atoms at rest. It's the most that this perfect periodic structure could pass, with ideal contacts, and isn't a resistivity: a real line conducts far less once it's longer than a mean free path, and roughness can scatter its surface's states most.", "method": "Plane-wave PAW DFT in VASP, in r²SCAN, PBEsol, RPBE and PBEsol+SOC, at 450 eV, with the datasets P and Mo_pv, about 15 Å of vacuum and no dipole correction. The structure is r²SCAN's, and in PBEsol and RPBE it's scaled evenly to that method's own bulk volume, without being relaxed again. PBEsol+SOC adds spin–orbit coupling to PBEsol's converged potential, without further self-consistency. The self-consistent run, which gives the work function, has a Gaussian smearing of 0.06 eV, and k-points that span 60 Å or more. In its fixed potential we took the bands and their slopes at 956 k-points in r²SCAN, on a mesh that is 3 times as fine near the Fermi level. Our own script then continued each level linearly across its cell of that mesh, found the chemical potential at 300 K, and averaged the number of open channels over the electrons' energies. The bulk's values are calculated likewise, along the same direction. The nominal thickness is that of a layer that holds the conductor's atoms at the bulk's mean volume for an atom. The excess energy is at 0 K, over as much of the bulk crystal as its atoms make, with the rest as Mo metal. That is a lower bound, as the conductor may form a richer compound before it can stand beside that element. 1 fΩ m² is 10⁻¹⁵ Ω m², and one quantum is 77.5 µS.", "structure_found_by": "It's a flat cut through the crystal. It keeps r²SCAN's bulk lattice along its plane, in the shortest repeat. PBEsol relaxed all its atoms, both as cut and from a shaken start with no symmetry. The shaken one ended no lower, to within 4 meV, so r²SCAN then relaxed the other. Longer repeats and other packings weren't searched, so it needn't be the lowest form, and a real film might reconstruct or break up. r²SCAN's relaxation has 0.1 eV of smearing, and k-points that span 40 Å or more. With those it also tried a start with parallel moments and one with mixed signs. The cell is 0.011 eV lower with moments, so it was relaxed again with them, and the other methods start from those. Each method's final run also started from larger moments, whose state is taken, with no further relaxation, if it's over 3 meV lower. Another magnetic order may be lower still.", "tests": "Our sums gave free electrons' exact conductance within 1% in one, two and three dimensions, but they can miscount at a node or a small gap, usually upwards, unless the mesh there is very fine. Several metals' bulk conductances are within about 1% of those that a second code, our DFT code, gave by another method, and CoSi's and CuAl2's within 3%. A finer mesh moved most tested bulks' by at most about 1%. In seven films, of Cu, Ru, Mo, NiAl, MoP, CoSi and NbAs, a cutoff of 600 eV, 5 Å more vacuum, denser k-points or a finer mesh for the bands moved r²SCAN's conductance by at most 1.1%, its excess energy by 0.4% and its work function by 0.03 eV (0.7%). ", "lab_check": "The conductance hasn't been checked against measurements. The work functions missed our check, on 24 clean faces of ten elements, in films of 1.5 nm or more, against Derry, Kern and Worth's recommended values (as arXiv:1902.07811 quotes them). On average r²SCAN's were 0.28 eV (5.9%) off, PBEsol's 0.20 eV (4.2%) and RPBE's 0.41 eV (8.7%), mostly too low, where our mark was 5%. Their changes between faces were 38 to 43% off, against a mark of 35%, though about 89% had the right sign.", "doubts": ["Some of these results are doubtful; see the notes after them."], "results": {"r²SCAN": {"ballistic_conductance_along": {"[11-20]": {"in_quanta_of_2e2_over_h_per_nm_of_width": 7.15, "per_area_of_the_cross_section_per_fOhm_m2": 0.697, "the_bulk's_per_fOhm_m2": 0.6, "over_the_bulk's": 1.16, "quanta_with_the_chemical_potential_shifted_by_eV": {"-0.2": 9.39, "-0.1": 8.78, "+0.1": 6.36, "+0.2": 7.31}, "percent_in_the_up_spin": 42, "conductivity_over_the_bulk's_if_all_states_had_one_lifetime": 0.732}, "[1-100]": {"in_quanta_of_2e2_over_h_per_nm_of_width": 7.32, "per_area_of_the_cross_section_per_fOhm_m2": 0.713, "the_bulk's_per_fOhm_m2": 0.593, "over_the_bulk's": 1.2, "quanta_with_the_chemical_potential_shifted_by_eV": {"-0.2": 9.47, "-0.1": 8.94, "+0.1": 6.53, "+0.2": 7.49}, "percent_in_the_up_spin": 43, "conductivity_over_the_bulk's_if_all_states_had_one_lifetime": 0.732}}, "density_of_states_at_the_chemical_potential_per_eV_and_atom_of_the_conductor": 0.694, "the_bulk's_density_of_states": 0.369, "work_function_eV": 4.19, "excess_energy_eV_per_atom": 0.776, "excess_energy_per_nominal_surface_J_m2": 3.43, "moments_in_the_atoms'_spheres_muB": {"least": -0.02, "most": 0.29, "sum": 0.77}}, "PBEsol": {"lengths_scaled_by": 0.993, "ballistic_conductance_along": {"[11-20]": {"in_quanta_of_2e2_over_h_per_nm_of_width": 10.6, "per_area_of_the_cross_section_per_fOhm_m2": 1.04, "the_bulk's_per_fOhm_m2": 0.628, "over_the_bulk's": 1.66, "quanta_with_the_chemical_potential_shifted_by_eV": {"-0.2": 9.56, "-0.1": 9.78, "+0.1": 8.83, "+0.2": 6.88}, "conductivity_over_the_bulk's_if_all_states_had_one_lifetime": 0.88}, "[1-100]": {"in_quanta_of_2e2_over_h_per_nm_of_width": 10.7, "per_area_of_the_cross_section_per_fOhm_m2": 1.05, "the_bulk's_per_fOhm_m2": 0.62, "over_the_bulk's": 1.69, "quanta_with_the_chemical_potential_shifted_by_eV": {"-0.2": 9.6, "-0.1": 9.84, "+0.1": 9.07, "+0.2": 7.11}, "conductivity_over_the_bulk's_if_all_states_had_one_lifetime": 0.88}}, "density_of_states_at_the_chemical_potential_per_eV_and_atom_of_the_conductor": 1.24, "the_bulk's_density_of_states": 0.384, "work_function_eV": 4.2, "excess_energy_eV_per_atom": 0.799, "excess_energy_per_nominal_surface_J_m2": 3.58, "moments_in_the_atoms'_spheres_muB": "none"}, "RPBE": {"lengths_scaled_by": 1.0061, "ballistic_conductance_along": {"[11-20]": {"in_quanta_of_2e2_over_h_per_nm_of_width": 10.1, "per_area_of_the_cross_section_per_fOhm_m2": 0.98, "the_bulk's_per_fOhm_m2": 0.604, "over_the_bulk's": 1.62, "quanta_with_the_chemical_potential_shifted_by_eV": {"-0.2": 9.41, "-0.1": 9.52, "+0.1": 7.97, "+0.2": 6.32}, "conductivity_over_the_bulk's_if_all_states_had_one_lifetime": 0.846}, "[1-100]": {"in_quanta_of_2e2_over_h_per_nm_of_width": 10.3, "per_area_of_the_cross_section_per_fOhm_m2": 0.994, "the_bulk's_per_fOhm_m2": 0.597, "over_the_bulk's": 1.66, "quanta_with_the_chemical_potential_shifted_by_eV": {"-0.2": 9.46, "-0.1": 9.58, "+0.1": 8.22, "+0.2": 6.57}, "conductivity_over_the_bulk's_if_all_states_had_one_lifetime": 0.846}}, "density_of_states_at_the_chemical_potential_per_eV_and_atom_of_the_conductor": 1.37, "the_bulk's_density_of_states": 0.408, "work_function_eV": 3.95, "excess_energy_eV_per_atom": 0.691, "excess_energy_per_nominal_surface_J_m2": 3.02, "moments_in_the_atoms'_spheres_muB": "none"}, "PBEsol+SOC": {"lengths_scaled_by": 0.993, "ballistic_conductance_along": {"[11-20]": {"in_quanta_of_2e2_over_h_per_nm_of_width": 10.3, "per_area_of_the_cross_section_per_fOhm_m2": 1.01, "the_bulk's_per_fOhm_m2": 0.627, "over_the_bulk's": 1.61, "quanta_with_the_chemical_potential_shifted_by_eV": {"-0.2": 9.54, "-0.1": 9.83, "+0.1": 8.61, "+0.2": 5.95}, "conductivity_over_the_bulk's_if_all_states_had_one_lifetime": 0.816}, "[1-100]": {"in_quanta_of_2e2_over_h_per_nm_of_width": 10.4, "per_area_of_the_cross_section_per_fOhm_m2": 1.02, "the_bulk's_per_fOhm_m2": 0.619, "over_the_bulk's": 1.65, "quanta_with_the_chemical_potential_shifted_by_eV": {"-0.2": 9.57, "-0.1": 9.87, "+0.1": 8.82, "+0.2": 6.17}, "conductivity_over_the_bulk's_if_all_states_had_one_lifetime": 0.816}}, "density_of_states_at_the_chemical_potential_per_eV_and_atom_of_the_conductor": 1.22, "the_bulk's_density_of_states": 0.385}}, "agreement_on_the_conductance_per_area": {"[11-20]": {"range_across_methods_as_percent_of_their_mean": 37, "it_is": "above the bulk's in every method"}, "[1-100]": {"range_across_methods_as_percent_of_their_mean": 36, "it_is": "above the bulk's in every method"}}, "inside_the_film": {"about": "In r²SCAN. The shares of the conductance along [11-20] weigh each state by its projections on the atoms' spheres, which favour d orbitals.", "layers": 5, "spacings_of_the_top_layers_in_the_bulk_and_here_A": [[1.59, 1.42], [1.59, 1.659], [1.59, 1.659]], "percent_of_the_conductance_by_layer_from_the_top": [["Mo", 32.7], ["P", 1.1], ["Mo", 32.3], ["P", 1.1], ["Mo", 32.7]]}, "structure_in_r²SCAN": {"repeat_A": [[3.2359, 0.0, 0.0], [1.618, 2.8024, 0.0]], "currents'_directions": {"[11-20]": [1.0, 0.0, 0.0], "[1-100]": [0.0, -1.0, 0.0]}, "atoms_A": [["Mo", 0.0, 0.0, 7.622], ["P", 1.618, 0.934, 9.041], ["Mo", 0.0, 0.0, 10.7], ["P", 1.618, 0.934, 12.359], ["Mo", 0.0, 0.0, 13.778]], "their_moments_muB": [0.24, -0.02, 0.27, -0.02, 0.24]}, "notes_on_the_results": {"doubts": ["It has moments in r²SCAN, unlike the bulk in these runs. r²SCAN tends to overestimate a metal's moments, so they may be too large or spurious.", "The methods differ by over half on the largest moment, which is part of their spread."]}, "run_times": ["r²SCAN relaxation of a bulk crystal, in VASP, 4 runs (1 to 2 atoms): 13 to 80 s each on 16 vCPUs (AMD EPYC).", "r²SCAN bands of a bulk crystal, in VASP (2 atoms): 307 s on 16 vCPUs (AMD EPYC).", "PBEsol relaxation of a bulk crystal, in VASP, 4 runs (1 to 2 atoms): 6 to 25 s each on 16 vCPUs (AMD EPYC).", "PBEsol bands of a bulk crystal, in VASP (2 atoms): 85 s on 16 vCPUs (Intel Xeon).", "RPBE relaxation of a bulk crystal, in VASP, 4 runs (1 to 2 atoms): 9 to 28 s each on 16 vCPUs (AMD EPYC).", "RPBE bands of a bulk crystal, in VASP (2 atoms): 112 s on 16 vCPUs (AMD EPYC).", "PBEsol bands with spin–orbit coupling of a bulk crystal, in VASP (2 atoms): 344 s on 16 vCPUs (AMD EPYC).", "PBEsol relaxation of a film, in VASP, 2 runs (5 atoms): 47 to 122 s each on 16 vCPUs (AMD EPYC, Intel Xeon).", "r²SCAN relaxation of a film, in VASP, 2 runs (5 atoms): 129 to 266 s each on 16 vCPUs (AMD EPYC).", "r²SCAN single point of a film, in VASP, 3 runs (5 atoms): 277 to 401 s each on 16 vCPUs (AMD EPYC, Intel Xeon).", "r²SCAN bands of a film, in VASP (5 atoms): 3,010 s on 16 vCPUs (AMD EPYC).", "r²SCAN single point of a bulk crystal, in VASP, 2 runs (1 to 2 atoms): 17 to 59 s each on 16 vCPUs (AMD EPYC, Intel Xeon).", "PBEsol bands of a film, in VASP (5 atoms): 1,839 s on 16 vCPUs (AMD EPYC).", "PBEsol single point of a film, in VASP (5 atoms): 99 s on 16 vCPUs (Intel Xeon).", "PBEsol single point of a bulk crystal, in VASP, 2 runs (1 to 2 atoms): 12 to 16 s each on 16 vCPUs (AMD EPYC, Intel Xeon).", "RPBE bands of a film, in VASP (5 atoms): 1,174 s on 16 vCPUs (AMD EPYC).", "RPBE single point of a film, in VASP (5 atoms): 124 s on 16 vCPUs (AMD EPYC).", "RPBE single point of a bulk crystal, in VASP, 2 runs (1 to 2 atoms): 9 to 16 s each on 16 vCPUs (AMD EPYC).", "PBEsol bands with spin–orbit coupling of a film, in VASP (5 atoms): 2,036 s on 16 vCPUs (Intel Xeon)."]}